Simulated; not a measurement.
{"formula": "Rb3Co(NO3)Cl4", "space_group": "Pnma", "property": "altermagnetism and spin splitting", "method": {"name": "r²SCAN+U (U = 2.3 eV on Co)", "program": "dft", "known_error": "Its classing of a given order agreed with a second analysis for all 137 antiferromagnets in our tests, so it is as sure as the calculated order and structure."}, "notes": ["These values belong to the calculated collinear order, which may well not be the real one, and another order would have others.", "The remaining notes are on the crystal's structure and ground state.", "In our tests on five chlorides and bromides, the gap in r²SCAN with a U was up to 1.5 eV too narrow.", "r²SCAN+U can choose the wrong magnetic order, or give one to a crystal that really has none."], "caution": "Some of these results are doubtful; see the notes after them.", "structure": {"cell": {"a": 9.376, "b": 10.111, "c": 12.509}, "sites": [["Rb", "4c", 0.0842, 0.25, 0.0336], ["Rb", "8d", 0.1194, 0.5051, 0.3197], ["Co", "4c", 0.1787, 0.25, 0.5905], ["N", "4c", 0.3405, 0.25, 0.2732], ["Cl", "4c", 0.1232, 0.25, 0.7689], ["Cl", "4c", 0.4708, 0.25, 0.005], ["Cl", "8d", 0.197, 0.563, 0.0536], ["O", "4c", 0.2147, 0.25, 0.239], ["O", "8d", 0.0981, 0.6425, 0.7916]], "relaxed_in": "r²SCAN+U (U = 2.3 eV on Co)", "starting_structure": "a measured one from the Crystallography Open Database"}, "values": {"is_altermagnet": false, "largest_spin_moment_within_a_sphere_μB": 2.58, "best_other_order_less_best_altermagnet_meV_per_magnetic_atom": -0.3}, "ground_state": {"method": "r²SCAN+U", "program": "dft", "energy_above_hull_meV_per_atom": 0, "magnetic_order": "antiferromagnetic", "kind_of_order_is_decided_in_this_method": false}, "notes_on_the_results": {"notes": ["In the calculated order, spins are parallel out to 6.16 Å, and opposed in all of the Co–Co pairs at 6.47 Å and in all at 8.15 Å. The real crystal's pattern can be another.", "It isn't an altermagnet, since an inversion takes one spin's atoms to the other's, which makes the two spins' bands the same at every k-point. Of the orders that were searched, the best altermagnet lies within 0.5 meV per Co of it, which is too close to rank. That compares the best order of each sort on the structure and k-points of the search's rougher runs, and so leaves out what each gains by relaxing.", "The remaining notes are on the crystal's structure and ground state.", "The magnetic order is undecided, since the lowest states are too close to rank with confidence."]}}